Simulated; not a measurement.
{"formula": "Ba5Sb2P", "space_group": "C2/c", "property": "Mössbauer parameters", "of": {"nucleus": "121Sb"}, "method": {"name": "r²SCAN+rVV10", "program": "dft", "known_error": "In our tests its isomer shifts missed 16 measured ones by 0.5 mm/s on average, and its quadrupole couplings missed 83 measured ones of various elements, three of them Sb's, by 10% in the median."}, "notes": ["The parameters are for atoms at rest. Velocities are for the γ ray of 37.13 keV. The coupling is eQVzz, for the ground level's tabulated quadrupole moment Q of −543 mb (Stone, IAEA, INDC(NDS)-0833, 2021).", "The hyperfine field rests on the calculated magnetic order, leaves out its orbital and dipolar parts, and isn't given as a value. At Sb in Pd₂MnSb it was 15% too large (Phys. Rev. C 13, OSTI 7362589).", "The isomer shift is against InSb, from the density at the nucleus by a straight line that is fitted to the measured shifts of 16 sites. In our tests that line put InSb itself at +0.47 mm/s, and not at zero. How well it ranks similar crystals hasn't been tested.", "Spin–orbit coupling is left out, which can move the gradients at and beside Sb. In our tests it moved some heavy elements' by next to nothing, and Bi's in Bi₂Se₃ by over half.", "The gradients are those of the magnetic state, whose order, uneven filling of the orbitals or slight distortion can give a site a gradient or an asymmetry that the structure's symmetry forbids.", "Where the asymmetry is near 1, the signs and Vzz's axis say little."], "caution": "The crystal's structure or ground state is in some doubt; see the notes after the results.", "values": {"sites": {"Sb": {"isomer_shift_mm_per_s": 1.06, "quadrupole_coupling_mm_per_s": -1.3, "Vzz_1e21_V_per_m2": 2.96, "asymmetry": 0.93, "Vzz_axis": "at 33° to its shortest bond (to Ba)", "contact_hyperfine_field_T": null}}}, "structure": {"cell": {"a": 18.537, "b": 8.064, "c": 9.104, "beta": 93.71}, "sites": [["Ba", "4e", 0, 0.0761, 0.25], ["Ba", "8f", 0.0895, 0.3755, 0.925], ["Ba", "8f", 0.2212, 0.0698, 0.3093], ["Sb", "8f", 0.102, 0.2138, 0.5683], ["P", "4c", 0.25, 0.25, 0]], "relaxed_in": "r²SCAN+rVV10", "starting_structure": "a calculated one from the Alexandria database"}, "ground_state": {"method": "r²SCAN+rVV10", "program": "dft", "energy_above_hull_meV_per_atom": 59, "magnetic_order": "ferromagnetic", "kind_of_order_is_decided_in_this_method": false}, "notes_on_the_results": {"notes": ["At Sb the calculation gives a contact hyperfine field of +5.6 T, counted as positive along the crystal's net spin moment.", "By Löwdin's projections, Sb's valence shell holds 1.54 s and 3.98 p electrons, of which the p orbital along the axis of Vzz holds 1.31 electrons, and the two across it 1.33 each on average. These counts move charge from anions to cations, so they compare only between sites with like neighbours, and to about 0.03 electron. In our tests an imbalance of under 0.2 electron followed the gradient poorly. In a few test crystals an s electron was worth about −19 mm/s of shift, and a p electron +1.", "The remaining notes are on the crystal's structure and ground state.", "The crystal lies 59 meV per atom above another structure of this formula, one built by analogy with a form of Sr₅Sb₂P, in space group Pnma.", "The magnetic order is undecided, since a rougher run with opposed spins, which are slight within the atomic spheres, ended near or below parallel spins and wasn't followed up. DFT often gives a metal weak moments that the real one lacks, so this one's may not be real.", "The ground state's bands, in r²SCAN+rVV10, touch or overlap only slightly, and that functional can close a real gap."]}, "run_times": {"this_property": ["r²SCAN+rVV10 single point with electric field gradients, 2 runs (16 atoms, spin-polarised): 97 s (144 k-points) and 2.1 min (288 k-points) on 16 vCPUs (AMD EPYC).", "r²SCAN+rVV10 single point (16 atoms, 144 k-points, spin-polarised): 96 s on 16 vCPUs (AMD EPYC).", "Together these used 86 vCPU-minutes."]}}